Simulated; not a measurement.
{"formula": "RbNiVS3", "space_group": "P2_1/m", "property": "plasma frequency and Fermi velocity", "method": {"name": "r²SCAN", "program": "The DFT code and BoltzTraP2 26.3.1", "known_error": "In our tests on 28 metals, its plasma frequencies missed the measured ones by 13% in the median and were mostly too high, most of all in the magnets Fe and FeSn, at 1.7 and 2.6 times the measured."}, "notes": ["BoltzTraP2 interpolated the bands from 616 irreducible k-points. The sums over the Fermi surface are at 300 K, without spin–orbit coupling. The plasma frequency is Drude's, unscreened. All electrons are taken to have one mean free path λ, which isn't calculated. Correlations that make electrons heavier are left out.", "These are the figures of the magnetic order that is given, and can change much with that order.", "The remaining notes are on the crystal's structure and ground state.", "Without a U, r²SCAN can turn an insulating sulfide or selenide with moments into a metal, as r²SCAN did GaV₄S₈ in our tests, though most such metals had no gap in HSE06 either.", "r²SCAN can give a metal moments that are too large, or that the real one lacks, and can choose the wrong order."], "structure": {"cell": {"a": 8.505, "b": 3.571, "c": 9.378, "beta": 118.4}, "sites": [["Rb", "2e", 0.0171, 0.25, 0.2556], ["Ni", "2e", 0.5178, 0.25, 0.601], ["V", "2e", 0.4662, 0.25, 0.1552], ["S", "2e", 0.3434, 0.25, 0.864], ["S", "2e", 0.6578, 0.25, 0.4406], ["S", "2e", 0.7287, 0.25, 0.8558]], "relaxed_in": "r²SCAN", "starting_structure": "a calculated one from the Open Quantum Materials Database"}, "values": {"plasma_frequency_eV": 1.28, "rms_fermi_velocity_1e5_m_per_s": 1.45, "resistivity_times_mean_free_path_1e-16_ohm_m2": 51.7, "lowest_plasma_frequency_eV": 0.38, "highest_plasma_frequency_eV": 1.89, "resistivity_times_mean_free_path_along_best_axis_1e-16_ohm_m2": 27.7, "resistivity_times_mean_free_path_along_worst_axis_1e-16_ohm_m2": 301, "spin_polarisation_of_current_percent": 13}, "ground_state": {"method": "r²SCAN", "program": "dft", "energy_above_hull_meV_per_atom": 50, "magnetic_order": "ferrimagnetic", "kind_of_order_is_decided_in_this_method": false}, "notes_on_the_results": {"notes": ["The plasma frequency is 1.89 eV along b, 1.08 at 3° from c and 0.38 at 3° from the normal to the bc plane, with a root mean square of 1.28.", "The resistivity times λ is 27.7 × 10⁻¹⁶ Ω m² along b, 53.9 at 2° from c and 301 at 2° from the normal to the bc plane, with a harmonic mean of 51.7.", "The mean plasma frequency is 0.96 eV for the majority spin and 0.84 eV for the minority spin, which add in squares. In these sums the two spins have 0.54 and 0.08 states per eV and atom, with root-mean-square velocities of 1.16 and 2.75 × 10⁵ m/s. With one relaxation time, the current's spin polarisation is 13%, in favour of the majority spin."]}, "run_times": {"this_property": ["r²SCAN single point with band energies, 5 runs (12 atoms, 400 k-points, spin-polarised): from 21 s (bands at 215 k-points) to 81 s (bands at 320 k-points) on 16 vCPUs, summing to 4.2 min.", "BoltzTraP2, band interpolation and Boltzmann transport, 3 runs (12 atoms, 10 bands): from 3 s (84 irreducible k-points) to 4 s (616 irreducible k-points) on 4 vCPUs (AMD EPYC), summing to 10 s.", "Together these used 69 vCPU-minutes."]}}